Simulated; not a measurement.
{"formula": "Sr2SnSe3", "space_group": "Immm", "property": "orbital make-up of the electronic states", "method": {"name": "r²SCAN+rVV10, with Löwdin's projections of the states", "program": "our DFT code", "known_error": "In our tests on 61 crystals, our DFT code and VASP agreed within 0.05 eV on a centre and 1 point on a share nine times in ten, but another choice of orbitals often changes a share by 10 to 60% of itself, and typically moves a centre by 0.1 eV, or by 0.3 for an early metal's d and 0.7 for a metal's p."}, "notes": ["Our DFT code projects the states on free atoms' orbitals, made orthogonal by Löwdin's method, and our own script averages over energy, so counts and shares are approximate.", "A shell's centre is the mean energy of the middle 80% of its filled states, over all its element's atoms, and its marks are the means around their 10% and 90% points. Its count includes its share of the bonds, so a formally empty shell has one too.", "Energies are from the valence-band top, and states are counted down to −17 eV. A shell may have gaps between its marks, so its centre is a mean and needn't be a level. Weight in a distant band can pull a mark far out, and the centre too.", "The shares of the highest filled and the lowest empty state are means over any states that are degenerate with them. Those within 0.3 eV can differ, since a flatter band nearby can outweigh that state.", "The rest of the states lies in shells that aren't named, such as most elements' outer s, or in no orbital, as between the atoms. Most metals' empty p shells aren't projected on, so their neighbours' counts and shares take in part of that weight.", "The empty d shell of Sr is projected on for the shares, and not for the counts.", "The d shell of Sr is wide enough to take in part of the neighbours' states, so its weight in the filled states can be too high.", "These states are calculated without spin–orbit coupling, which would split Se 4p and Sn 5p.", "The remaining notes are on the crystal's structure and ground state.", "The gap in r²SCAN+rVV10 is typically 20 to 30% too narrow, by our tests."], "structure": {"cell": {"a": 4.367, "b": 6.161, "c": 13.13}, "sites": [["Sr", "4i", 0, 0, 0.3341], ["Sn", "2a", 0, 0, 0], ["Se", "2d", 0.5, 0, 0.5], ["Se", "4j", 0.5, 0, 0.1638]], "relaxed_in": "r²SCAN+rVV10", "starting_structure": "a calculated one from the Alexandria database"}, "values": {"filled_shells": {"Sn 5s": {"electrons_per_atom": 1.9, "centre_eV": -5.52, "lower_mark_eV": -7.9, "upper_mark_eV": -0.5}, "Sn 5p": {"electrons_per_atom": 1.7, "centre_eV": null, "lower_mark_eV": null, "upper_mark_eV": -1.9}, "Se 4p": {"electrons_per_atom": 5.1, "centre_eV": -2.18, "lower_mark_eV": -3.6, "upper_mark_eV": -1.1}}, "shares_within_0.3_eV_of_the_valence_band_top_percent": {"Se 4p": 50, "Sn 5s": 31, "Sr 4d": 13, "Sn 5p": 3, "the rest": 2}, "shares_within_0.3_eV_of_the_conduction_band_bottom_percent": {"Sn 5p": 82, "Se 4p": 5, "Sr 4d": 2, "Sn 5s": 1, "the rest": 11}, "shares_of_the_highest_filled_state_percent": {"Se 4p": 56, "Sn 5s": 31, "Sr 4d": 10, "the rest": 3}, "shares_of_the_lowest_empty_state_percent": {"Sn 5p": 87, "Sr 4d": 2, "the rest": 11}}, "ground_state": {"method": "r²SCAN+rVV10", "program": "our DFT code", "energy_above_hull_meV_per_atom": 38, "magnetic_order": "none"}, "notes_on_the_results": {"notes": ["Part of Sn 5p lies far down, among the s bands, which pull its lower mark down to −10.7 eV, and can pull its centre too, which comes out at −3.65 eV, so neither is given as a value."]}, "run_times": {"this_property": ["Our DFT code, r²SCAN+rVV10 single point with density of states, 2 runs (6 atoms, 6×6×6 k-mesh, 14×14×14 k-mesh for the density of states): 19 to 25 s each on 16 vCPUs (AMD EPYC).", "Of these, the runs added for the analysis of the shells (methods run: r²SCAN+rVV10) used 5.1 vCPU-minutes.", "Of these, the runs added for the analysis of the band edges (methods run: r²SCAN+rVV10) used 6.7 vCPU-minutes.", "A calculation may also rest on runs that weren't added for it."]}}